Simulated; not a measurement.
{"formula": "Zr4RuRh3", "space_group": "I4/mmm", "property": "relaxed structure and formation energy", "method": {"name": "r²SCAN", "program": "dft", "known_error": "On alloys and other crystals with few anions or none in our tests, it missed measured formation enthalpies by 0.05 eV per atom and volumes by 1.5% on average. Its competing phases and elements may have used any of our builds. Put on one zero, their energies agreed within 0.13 meV per atom in nine of ten, but about one magnetic run in fifty ended in another state."}, "notes": ["A learned potential took the relaxation's first steps, and DFT finished it. No distortion of lower symmetry was looked for, except any that an order of spins or orbitals brings, so the crystal may be unstable against one.", "The hull is built from a list of measured and predicted phases of these elements, in the same method. Most of those were relaxed by a learned potential and then loosely by DFT, which in a few left the potential's cell as it was.", "In our tests the cohesive energies of 22 transition metals missed by 0.4 eV per atom on average, and a compound carries its elements' errors in proportion.", "The states at the Fermi level are averaged over about 0.1 eV.", "A label such as Rh1 counts that element's sites, in the structure's order.", "The formation energy is relative to ω-Zr (lower in r²SCAN than its usual form), hcp Ru and fcc Rh.", "Our list of phases has no other structure of this formula, so none was compared."], "structure": {"cell": {"a": 4.57, "c": 13.46}, "sites": [["Zr", "8g", 0, 0.5, 0.1245], ["Ru", "2a", 0, 0, 0], ["Rh", "2b", 0, 0, 0.5], ["Rh", "4e", 0, 0, 0.2448]], "relaxed_in": "r²SCAN", "before_relaxation": {"source": "a calculated one from the Alexandria database", "space_group": "I4/mmm", "cell": {"a": 4.626, "c": 13.377}, "sites": [["Zr", "8g", 0, 0.5, 0.1243], ["Ru", "2a", 0, 0, 0], ["Rh", "2b", 0, 0, 0.5], ["Rh", "4e", 0, 0, 0.2485]]}}, "values": {"formation_energy_eV_per_atom": -0.768, "energy_above_hull_meV_per_atom": 66, "cohesive_energy_eV_per_atom": 6.44, "band_gap_eV": 0.0, "states_at_fermi_level_per_eV_per_atom": 0.79, "unenhanced_sommerfeld_coefficient_mJ_per_K2_per_mol_of_atoms": 1.86, "density_g_per_cm3": 9.15, "volume_Å3_per_atom": 17.57, "magnetic_order": "none", "dimensions_of_bonding": 3, "is_polar": false, "nearest_neighbours_Å": {"Zr–Rh": 2.8, "Zr–Ru": 2.83}, "neighbours": {"Zr": "6 Rh (2 at 2.80, 2 at 2.83 and 2 at 2.88 Å), 2 Ru at 2.83 Å and 6 Zr (4 at 3.23, 1 at 3.35 and 1 at 3.38 Å)", "Ru": "8 Zr at 2.83 Å and 6 Rh (4 at 3.23 and 2 at 3.30 Å)", "Rh1": "8 Zr at 2.83 Å and 4 Ru at 3.23 Å", "Rh2": "8 Zr (4 at 2.80 and 4 at 2.88 Å), 4 Rh at 3.23 Å and 1 Ru at 3.30 Å"}, "lowest_mixture_of_other_formulas": [{"formula": "ZrRh", "space_group": "Pnma", "share_of_atoms": 0.75, "formation_energy_eV_per_atom": -0.871, "structure_is_from": "the Materials Project"}, {"formula": "ZrRu", "space_group": "Pm-3m", "share_of_atoms": 0.25, "formation_energy_eV_per_atom": -0.72, "structure_is_from": "the Materials Project"}], "energy_above_that_mixture_meV_per_atom": 66}, "notes_on_the_results": {"notes": ["No lower state came from starting with parallel or opposed spins."]}, "run_times": {"relaxation_and_ground_state": ["The learned potential PET-MAD, first guess at the structure, which DFT may not use (8 atoms): 19 s on 4 vCPUs (AMD EPYC).", "r²SCAN single point, 18 runs: from 7 s (8 atoms, 256 k-points, light settings) to 51 s (16 atoms, 128 k-points, spin-polarised, light settings) on 4 vCPUs, summing to 5.8 min.", "r²SCAN single point (16 atoms, 128 k-points, spin-polarised, light settings): 22 s on 16 vCPUs (Intel Xeon).", "r²SCAN relaxation (8 atoms, 256 k-points, 5 steps): 15 s on 4 vCPUs (Intel Xeon).", "r²SCAN single point with band energies (8 atoms, 288 k-points, bands at 153 k-points): 26 s on 4 vCPUs (Intel Xeon).", "Together these used 33 vCPU-minutes."]}}